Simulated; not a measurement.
{"formula": "Sn", "space_group": "P6/mmm", "property": "Bader charges", "method": {"name": "r²SCAN, with Bader's analysis of the density", "program": "our DFT code", "known_error": "In our tests on over 100 crystals, our DFT code's and VASP's mean charges of an element differed by 0.01 e in the median, and by about 0.3 e at most, in perchlorates, where our DFT code's match a calculation with all the electrons."}, "notes": ["A Bader charge is not an oxidation state: in a salt it's usually smaller, and in an alloy it also counts how the atoms share the space.", "Our own script averages the atoms' charges, and gives any maximum of the density on a bond between two like atoms of a non-metal or metalloid to those atoms.", "Electrons between the atoms, as in an electride, count as an atom's unless the density has a maximum there.", "The values leave out spin–orbit coupling.", "The remaining notes are on the crystal's structure and ground state.", "r²SCAN puts grey tin, the reference for Sn, about 0.1 eV per atom too far below white tin, the metal (against the real difference in Mehl et al., arXiv:2010.07168). So a metal's formation energy can be about 0.1 eV too high for each Sn atom, as our fit to measured intermetallics also finds, with a wide scatter. That changes its energy above the hull only where elemental Sn is a competing phase."], "caution": "The crystal's structure or ground state is in some doubt; see the notes after the results.", "values": {"mean_charges_e": {"Sn": 0.0}, "mean_basin_volumes_Å3": {"Sn": 27.5}}, "structure": {"cell": {"a": 3.241, "c": 3.025}, "sites": [["Sn", "1a", 0, 0, 0]], "relaxed_in": "r²SCAN", "starting_structure": "a calculated one from the Open Quantum Materials Database"}, "ground_state": {"method": "r²SCAN", "program": "our DFT code", "energy_above_hull_meV_per_atom": 136, "magnetic_order": "none"}, "notes_on_the_results": {"notes": ["The remaining notes are on the crystal's structure and ground state.", "Another structure of this formula, a measured one (COD 9008568) in space group Fd-3m, lies 135 meV per atom below the crystal."]}, "run_times": {"this_property": ["Our DFT code, r²SCAN single point with Bader charges (1 atom, 8,800 k-points): 5 s on 4 vCPUs (AMD EPYC)."]}}